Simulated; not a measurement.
{"material": "amorphous Ta₀.₇Y₀.₃O₁.₆N₀.₄ on GaN", "family": "amorphous insulators on GaN and silicon carbide", "design": {"channel": "GaN", "host": "Ta", "guest": "Y", "share": 0.3, "nitrogen": 0.2}, "what": "one cell of amorphous Ta₀.₇Y₀.₃O₁.₆N₀.₄", "formula": "Ta23Y10N13O53", "method": "Quenched from the melt with the learned potential PET-MAD, which also gave the vibrations, and relaxed with its cell in r²SCAN (our DFT code). The gap with vibrations is from one snapshot, so its difference from the gap at rest is noisy. A gap is at Γ. It passes over one filled level for every 20 anions, and up to as many empty ones that are spread over fewer than ten atoms. The optical permittivity is from r²SCAN in VASP.", "check_against_measurements": {"summary": "Barriers for holes were compared with 18 photoemission values from three groups, mostly of simple oxides on GaN. A change of insulator within one group's values was 0.63 eV off, against 1.03 eV for predicting no change, but among the metal oxides alone it was hardly better than predicting no change. Barriers for electrons failed the same check (1.6 eV off, no better than no change), and oxynitrides, the interface's own dipole and the other properties are unchecked.", "properties": {"barrier for holes": {"bar": "missed, with an error in a change of 0.63 eV, where 0.5 was allowed and predicting no change gives 1.03", "least_change_taken_as_resolved": "0.65 eV"}}, "failed": {"barrier for electrons": "an error in a change of 1.63 eV, against a bar of 0.50 and 1.60 for predicting no change"}}, "known_limit": "Against 12 measured cases on GaN and SiC, ten of this method's conduction edges were within about 0.8 eV, as often high as low. MgO's was about 3 eV too low, and that of an oxide of Al and Ti 1.5 eV too high. So a change in the barrier for electrons between insulators was no better than predicting none.", "caveats": ["By our own rule, a cell is partly crystallised if its cations' strongest Bragg peak is over half a perfect crystal's. Glassy ones have 0.15 to 0.4 of it, and some lie between.", "The hybrid's gaps of these glasses can miss those of real films by about 2 eV either way. Silica's is 9.9 eV against a measured 8.9 (Afanas'ev and Stesmans, 2000), and MgO's barriers on GaN are 2.3 eV for holes and 0.1 for electrons, against a measured 1.2 and 2.8 (Supardan and colleagues, 2019)."], "quench_ps": 14.1, "partly_crystallised": false, "density_g_cm3": 6.901, "optical_permittivity_zz": 4.353, "gap_ev": {"r2scan": 3.276, "hse06": 4.153, "dielectric_dependent_pbe0": 4.744, "dielectric_dependent_pbe0_with_vibrations": 4.804}, "cations": {"Ta": {"anions_around": 5.522, "median_bond_angstrom": 1.984}, "Y": {"anions_around": 6.5, "median_bond_angstrom": 2.293}}, "largest_force_left_ev_angstrom": 0.053, "structure_from_learned_potential": {"lattice_angstrom": [[11.296, 0.0, 0.0], [0.0, 11.296, 0.0], [0.0, 0.0, 11.296]], "sites_fractional": [["Ta", 0.8227, 0.9464, 0.9232], ["Ta", 0.731, 0.7456, 0.5555], ["Ta", 0.0001, 0.8801, 0.6945], ["Y", 0.4676, 0.3088, 0.5913], ["Y", 0.4992, 0.5464, 0.974], ["O", 0.5529, 0.7758, 0.5796], ["O", 0.9294, 0.3436, 0.9419], ["Ta", 0.7196, 0.1198, 0.7135], ["O", 0.4887, 0.5691, 0.7826], ["O", 0.0472, 0.8032, 0.3843], ["O", 0.6773, 0.9868, 0.8293], ["N", 0.8876, 0.9141, 0.2194], ["O", 0.0101, 0.9716, 0.5485], ["Ta", 0.3774, 0.9986, 0.1925], ["O", 0.943, 0.6385, 0.0096], ["O", 0.2508, 0.5722, 0.9746], ["O", 0.9338, 0.5644, 0.7899], ["O", 0.8932, 0.0432, 0.7688], ["Y", 0.1025, 0.6188, 0.3136], ["N", 0.7637, 0.8237, 0.0267], ["O", 0.6541, 0.6094, 0.0951], ["O", 0.5083, 0.5868, 0.303], ["Ta", 0.1451, 0.9695, 0.9605], ["O", 0.7131, 0.1267, 0.2386], ["Ta", 0.2175, 0.2262, 0.819], ["N", 0.4288, 0.716, 0.0806], ["Y", 0.0719, 0.4926, 0.9136], ["Ta", 0.5221, 0.7248, 0.7496], ["O", 0.001, 0.4757, 0.2267], ["O", 0.195, 0.3443, 0.9252], ["O", 0.3362, 0.2869, 0.7284], ["O", 0.152, 0.5314, 0.7174], ["O", 0.9033, 0.7372, 0.5986], ["O", 0.962, 0.221, 0.1955], ["N", 0.7034, 0.6228, 0.4455], ["Y", 0.4932, 0.0565, 0.8831], ["Ta", 0.2592, 0.5926, 0.5859], ["O", 0.3634, 0.4787, 0.544], ["O", 0.3461, 0.7017, 0.6892], ["N", 0.7864, 0.2506, 0.7943], ["Ta", 0.702, 0.6171, 0.2565], ["O", 0.8846, 0.8227, 0.8084], ["O", 0.8887, 0.5024, 0.5669], ["O", 0.7779, 0.1315, 0.5651], ["Ta", 0.8589, 0.0835, 0.184], ["Ta", 0.9533, 0.1951, 0.8589], ["Y", 0.2098, 0.8994, 0.4408], ["O", 0.2339, 0.8113, 0.9287], ["Ta", 0.3992, 0.4618, 0.2622], ["O", 0.4342, 0.8735, 0.7974], ["N", 0.9958, 0.9051, 0.9992], ["Ta", 0.7346, 0.3183, 0.9478], ["O", 0.4581, 0.4146, 0.1163], ["O", 0.2443, 0.9586, 0.1026], ["O", 0.2265, 0.0533, 0.3162], ["O", 0.2935, 0.9374, 0.6065], ["O", 0.856, 0.678, 0.2369], ["Y", 0.5815, 0.2592, 0.1914], ["Ta", 0.0036, 0.6006, 0.6449], ["O", 0.0835, 0.1297, 0.9545], ["N", 0.736, 0.4513, 0.2948], ["N", 0.5053, 0.9607, 0.0784], ["O", 0.3874, 0.8945, 0.3232], ["O", 0.6953, 0.6989, 0.7231], ["O", 0.5565, 0.157, 0.7129], ["Ta", 0.7597, 0.4522, 0.4715], ["Y", 0.4799, 0.7462, 0.3995], ["Ta", 0.2631, 0.8515, 0.7409], ["O", 0.4954, 0.3543, 0.3417], ["O", 0.5824, 0.7315, 0.9133], ["N", 0.8409, 0.0963, 0.0079], ["O", 0.2718, 0.5938, 0.2221], ["O", 0.7687, 0.3338, 0.1136], ["N", 0.1239, 0.9543, 0.7852], ["N", 0.0626, 0.2283, 0.7338], ["O", 0.9274, 0.0783, 0.3664], ["O", 0.2889, 0.706, 0.4557], ["O", 0.1063, 0.7423, 0.1521], ["Ta", 0.264, 0.6997, 0.0702], ["Ta", 0.9403, 0.7786, 0.1081], ["Ta", 0.8881, 0.3629, 0.2443], ["Y", 0.7825, 0.6508, 0.8971], ["N", 0.119, 0.757, 0.6661], ["O", 0.108, 0.5621, 0.5012], ["O", 0.3012, 0.0869, 0.8866], ["O", 0.4092, 0.1583, 0.2165], ["N", 0.7643, 0.879, 0.4636], ["O", 0.38, 0.1875, 0.4777], ["Ta", 0.9126, 0.9127, 0.3899], ["Ta", 0.2631, 0.2097, 0.3697], ["O", 0.596, 0.2295, 0.9804], ["Ta", 0.5812, 0.8065, 0.0819], ["O", 0.1355, 0.2303, 0.4642], ["Y", 0.9669, 0.1783, 0.5344], ["O", 0.6812, 0.4685, 0.9098], ["O", 0.6161, 0.784, 0.2473], ["O", 0.2608, 0.3649, 0.2962], ["O", 0.8817, 0.3279, 0.4133], ["O", 0.6491, 0.3785, 0.5599]]}, "structure_after_r2scan": {"lattice_angstrom": [[11.105, 0.08, 0.167], [0.08, 11.521, 0.369], [0.167, 0.369, 11.451]], "sites_fractional": [["Ta", 0.8258, 0.9602, 0.9286], ["Ta", 0.7318, 0.7328, 0.5561], ["Ta", 0.9988, 0.869, 0.6894], ["Y", 0.4695, 0.2935, 0.5639], ["Y", 0.5172, 0.5346, 0.995], ["O", 0.5514, 0.7521, 0.581], ["O", 0.9366, 0.3463, 0.9389], ["Ta", 0.7106, 0.1377, 0.7279], ["O", 0.489, 0.5584, 0.8082], ["O", 0.0446, 0.806, 0.3856], ["O", 0.674, 0.9984, 0.8368], ["N", 0.8879, 0.9223, 0.2193], ["O", 0.0031, 0.9637, 0.5453], ["Ta", 0.3734, 0.0054, 0.1802], ["O", 0.9501, 0.6543, 0.0143], ["O", 0.2425, 0.5666, 0.9912], ["O", 0.9439, 0.5702, 0.7999], ["O", 0.8857, 0.0635, 0.7751], ["Y", 0.0773, 0.6239, 0.3116], ["N", 0.7661, 0.8295, 0.0285], ["O", 0.6623, 0.6103, 0.1058], ["O", 0.5171, 0.5902, 0.3215], ["Ta", 0.1474, 0.9686, 0.9446], ["O", 0.7025, 0.1309, 0.2364], ["Ta", 0.2122, 0.2279, 0.7928], ["N", 0.4287, 0.7071, 0.0843], ["Y", 0.0861, 0.4858, 0.9117], ["Ta", 0.5235, 0.7066, 0.7553], ["O", 0.0066, 0.4706, 0.2218], ["O", 0.2062, 0.3379, 0.8999], ["O", 0.3179, 0.2899, 0.6831], ["O", 0.1574, 0.5222, 0.7097], ["O", 0.9044, 0.7307, 0.6039], ["O", 0.9639, 0.2185, 0.2008], ["N", 0.7188, 0.6148, 0.4498], ["Y", 0.4762, 0.0175, 0.8632], ["Ta", 0.2661, 0.5932, 0.5758], ["O", 0.3642, 0.4846, 0.5082], ["O", 0.3467, 0.6829, 0.6913], ["N", 0.7703, 0.2622, 0.8117], ["Ta", 0.7051, 0.6124, 0.2647], ["O", 0.8728, 0.8379, 0.8036], ["O", 0.8941, 0.4933, 0.5798], ["O", 0.7679, 0.1463, 0.5779], ["Ta", 0.8534, 0.0905, 0.1856], ["Ta", 0.9476, 0.2054, 0.8522], ["Y", 0.2092, 0.8967, 0.4323], ["O", 0.2358, 0.8113, 0.9347], ["Ta", 0.3938, 0.4715, 0.3022], ["O", 0.4314, 0.8545, 0.7863], ["N", 0.9941, 0.91, 0.9915], ["Ta", 0.7442, 0.3464, 0.9564], ["O", 0.4512, 0.4368, 0.1555], ["O", 0.244, 0.9853, 0.0816], ["O", 0.2263, 0.0494, 0.3003], ["O", 0.2962, 0.9188, 0.596], ["O", 0.8658, 0.6781, 0.2432], ["Y", 0.5779, 0.2775, 0.2018], ["Ta", 0.0062, 0.5929, 0.6481], ["O", 0.0827, 0.1285, 0.9313], ["N", 0.7428, 0.4504, 0.305], ["N", 0.4999, 0.9528, 0.0661], ["O", 0.385, 0.8919, 0.3058], ["O", 0.6973, 0.6872, 0.7254], ["O", 0.5416, 0.1568, 0.7186], ["Ta", 0.7692, 0.446, 0.4807], ["Y", 0.4912, 0.7575, 0.3971], ["Ta", 0.2596, 0.8344, 0.7318], ["O", 0.4987, 0.3506, 0.3644], ["O", 0.5882, 0.7315, 0.9138], ["N", 0.8371, 0.1012, 0.0124], ["O", 0.2631, 0.5952, 0.2395], ["O", 0.7789, 0.3433, 0.1229], ["N", 0.1216, 0.9406, 0.7732], ["N", 0.0518, 0.2393, 0.7201], ["O", 0.9071, 0.0755, 0.3713], ["O", 0.2994, 0.7175, 0.4601], ["O", 0.1065, 0.7527, 0.1554], ["Ta", 0.2609, 0.6914, 0.0771], ["Ta", 0.9346, 0.7844, 0.1068], ["Ta", 0.8948, 0.3595, 0.2502], ["Y", 0.7928, 0.6714, 0.8974], ["N", 0.1193, 0.7465, 0.6663], ["O", 0.1126, 0.5741, 0.4981], ["O", 0.2937, 0.0818, 0.8504], ["O", 0.4139, 0.1583, 0.2104], ["N", 0.753, 0.8676, 0.4591], ["O", 0.3864, 0.1606, 0.4674], ["Ta", 0.9051, 0.9123, 0.3871], ["Ta", 0.2697, 0.1951, 0.3629], ["O", 0.5858, 0.3103, 0.0042], ["Ta", 0.5769, 0.7999, 0.0796], ["O", 0.1388, 0.1932, 0.4615], ["Y", 0.9629, 0.1655, 0.5354], ["O", 0.7087, 0.4974, 0.913], ["O", 0.6196, 0.7812, 0.2413], ["O", 0.2638, 0.3574, 0.313], ["O", 0.8932, 0.327, 0.4215], ["O", 0.6497, 0.3767, 0.5673]]}, "run_times": ["r²SCAN and HSE06 on the channel's crystal in our DFT code (4 atoms): 11 s on 16 vCPUs (Intel Xeon).", "melt, quench and vibrations of the glass with PET-MAD, 6 runs (99 atoms): 1,079 to 2,086 s each on 4 vCPUs (AMD EPYC, Intel Xeon).", "r²SCAN relaxation of the glass in our DFT code, 6 runs (99 atoms): 281 to 701 s each on 16 vCPUs (Intel Xeon).", "levels of the glass in our DFT code, once with HSE06 and twice with dielectric-dependent PBE0, 6 runs (99 atoms): 292 to 492 s each on 16 vCPUs (Intel Xeon).", "melt and quench of the insulator on the channel with PET-MAD, 10 runs (284 atoms): 744 to 3,537 s each on 16 vCPUs (AMD EPYC, Intel Xeon).", "r²SCAN relaxation of the stack in our DFT code, 10 runs (374 atoms): 441 to 2,018 s each on 16 vCPUs (Intel Xeon)."]}